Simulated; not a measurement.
{"film": "amorphous In–Ga–Zn oxide (In:Ga:Zn = 3:1:1)", "defect": "one added H", "method": "Plane-wave PAW DFT in VASP 6.6.1, with the potentials In_d, Ga_d_GW, Zn, O and H, at 450 eV, in a periodic amorphous cell of about 72 metal atoms, made self-consistent at the one k-point (¼, ¼, ¼). Each run begins with a rough one in PBEsol, which in a charged cell gives a BRMIX warning, as it starts from neutral atoms. Every run is a single point at a structure that r²SCAN relaxed in our DFT code, in a cell that a learned potential had quenched. A defect's structure is a minimum from a search about one site. It needn't be the lowest there, nor its charge the stable one. The cell has one defect for about 100 O, and a uniform background cancels any charge. Its O are matched to the perfect film's by the least movement, which also names any vacant site, and a distance from the defect is from the nearest of that site and its H. r²SCAN and LAK are meta-GGAs, and HSE06 is a screened hybrid. A shift is a core electron's binding energy, as XPS sees it, less its element's mean in the perfect cell. An initial-state shift has no hole, and is that of the depth of r²SCAN's 1s level, for the metals too. A shift with the hole comes from the cost in total energy of taking an electron from one atom's O 1s, In 3d, Ga 2p or Zn 2p shell and out of the cell, while the valence electrons relax, without spin, and the atoms and the other core electrons are held. That cost less the 1s level's depth is set against its mean over eight O, or two atoms of that metal, drawn at random from the perfect cell, and the difference is added to the initial-state shift. A defect's cell is aligned with the perfect one on the levels of the half of the atoms that lie furthest from the defect. The atoms described are any hydroxyl's O, the nearest metal to any H on metal and, where electrons are trapped, the nearby metal or pair of metals whose spheres gain most s electrons in r²SCAN. Beside an H, those must also match the metals that hold the electrons in our DFT code. If that leaves no O or no metal, the most changed one is added, which is that within 4 Å whose 1s level the defect moves most, up or down. In, Ga and Zn count as bonded to O within 2.65, 2.35 and 2.5 Å, and to H within 2.45, 2.2 and 2.25, and H to O within 1.3.", "film's_making": "The film is modelled by 8 cubic, periodic and stoichiometric cells of 168 atoms, with no surface and no hydrogen of their own. A learned potential cooled each from a melt, at 10 K/ps from 1,900 to 700 K, at no pressure. r²SCAN relaxed the cells to zero pressure, though a cube keeps a shear stress of about 1 GPa, and aged them: it put a vacancy (neutral, and +2) or a proton at each O, or a hydride beside each metal atom, relaxed, undid that and relaxed again, and kept any form that was over 0.04 eV lower with no O–O or metal–metal bond. A wider search can still find lower ones. A sputtered or ALD film isn't made so, and its structure may differ.", "known_errors": "An initial-state shift can have the wrong sign beside a defect: in our first 450 or so defects, r²SCAN's hole added 0.4 to 1.0 eV at a hydroxyl, and took 0.3 to 1.0 eV from a metal with trapped electrons, 0.2 ± 0.1 from a hydride's metal and 0.1 ± 0.2 from an O beside a vacancy. Beside a charged defect that was alone, with no free carriers, the shifts would be roughly 0.2 eV higher for each positive charge and lower for each negative one, which can be 100% of them, and that isn't added. The few drawn atoms leave the zero of the shifts with a hole unsure by about 0.04 eV, or 8% of a shift of 0.5 eV. In five defects' cells, a cutoff of 600 eV or four k-points moved r²SCAN's shifts by at most 0.01 eV, or 2% of their mean size. Between gases, such shifts were within about 5% of those of PySCF with all electrons, though each metal had only two or three gases. No larger cell was tried, and no second code has repeated a film.", "lab_check": "Against hydroxyls' measured O 1s shifts in eight crystalline hydroxides and oxyhydroxides, r²SCAN's were 14% (0.16 eV) off on average, mostly too small, which passes our bar of 25%. LAK's and HSE06's were 12% off. In amorphous InGaZnO₄, ZnGa₂O₄ and ZnAl₂O₄, seven separations of O 1s from a metal's line, less the same in that metal's own oxide, were 92% (0.23 eV) off in r²SCAN, which misses that bar, though the sources themselves scatter by 0.1 to 0.3 eV. The shifts of metal–metal bonds in GaSe and InSe had the right sign and were 33% too small, but are too few for a test. No shift at a vacancy or a hydride was checked.", "series": "XPS shifts: added H atoms in amorphous In–Ga–Zn oxide (In:Ga:Zn = 3:1:1)", "cell": {"name": "cell 2, site 159", "atoms_with_no_defect": "In42 Ga14 Zn14 O98", "side_Å": 12.91, "film's_density_g/cm³": 6.27}, "charge": "+1", "hydrogen_is": "a hydroxyl", "atoms_within_4_Å_of_the_defect_or_described_below,_by_their_numbers_in_this_cell,_xyz_in_Å": "H 168: 0.00 0.00 0.00; O 141: 0.72 0.62 -0.19; O 90: -1.09 -0.73 1.59; In 38: 1.31 0.75 1.96; O 159: -1.85 1.65 -0.79; Zn 65: -0.10 2.51 -0.68; In 30: -2.16 1.15 1.27; In 22: 2.64 -0.27 -0.87; Zn 62: -2.18 -0.13 -1.82; O 153: -0.36 2.07 1.92; O 103: 2.75 -0.63 1.20; O 140: -0.12 -2.93 -0.92; In 11: -1.58 -2.62 0.64; O 85: -0.81 -0.47 -3.14; In 34: 0.71 -1.87 -2.62; O 163: -2.75 -1.78 -1.00; O 75: 1.92 0.18 -2.85; O 87: 0.78 2.77 -2.40; O 78: 3.35 1.72 -0.67; O 89: 2.47 -2.46 -1.62; In 14: -0.70 -1.50 3.61; O 88: 0.44 0.41 3.95", "about_this_form": ["The film doesn't go back once this defect is undone, so its changes include a lasting rearrangement."], "atoms": [{"line": "O 1s of atom 141", "is": "a hydroxyl's O", "neighbours_(and_how_many_O_each_metal_has)": "Zn at 2.12 Å (4 O), In at 2.22 Å (6 O), In at 2.23 Å (5 O); H at 0.975 Å", "from_the_defect_Å": 0.97, "in_the_perfect_film": "Zn at 1.99 Å (4 O), In at 2.07 Å (5 O), In at 2.09 Å (5 O)", "moved_from_there_Å": 0.18, "initial-state_shift_in_r²SCAN_eV": 0.96, "of_which_the_change_from_the_perfect_film_eV": 1.5, "shift_with_the_hole_eV": {"r²SCAN": 1.65, "LAK": 1.8, "HSE06": 1.66}}, {"line": "In 3d of atom 38", "is": "the most changed metal within 4 Å", "neighbours": "O at 2.10, 2.12, 2.13, 2.20 and 2.23 Å; nearest metal Zn at 2.87 Å", "from_the_defect_Å": 2.47, "in_the_perfect_film": "O at 2.09, 2.09, 2.14, 2.16 and 2.24 Å; nearest metal Ga at 3.00 Å", "moved_from_there_Å": 0.9, "initial-state_shift_in_r²SCAN_eV": 0.31, "of_which_the_change_from_the_perfect_film_eV": 0.23, "shift_with_the_hole_eV": {"r²SCAN": 0.28, "LAK": 0.32, "HSE06": 0.27}}], "other_atoms_within_4_Å": {"columns": "the atom (and its neighbours), its distance from the defect in Å, its initial-state shift in r²SCAN, and the change in that from the perfect film, in eV", "rows": ["O 90 (In3, was In4) 2.06 -0.02 -0.29", "O 159 (In2Zn2) 2.60 0.17 0.10", "Zn 65 (4 O) 2.60 0.04 0.20", "In 30 (5 O) 2.76 -0.12 -0.09", "In 22 (6 O, was 5 O) 2.79 -0.09 0.08", "Zn 62 (4 O) 2.84 -0.03 0.04", "O 153 (In2Ga) 2.85 0.09 0.13", "O 103 (In2Zn2) 3.07 0.03 -0.28", "O 140 (In4) 3.07 0.04 0.14", "In 11 (6 O) 3.12 -0.11 -0.09", "O 85 (In3Zn) 3.28 -0.02 0.08", "In 34 (6 O) 3.30 -0.11 0.17", "O 163 (In3Zn) 3.42 -0.37 -0.05", "O 75 (In4Ga, was In3Ga) 3.44 -0.01 0.13", "O 87 (In3Zn) 3.74 -0.23 -0.04", "O 78 (In2Zn2) 3.83 -0.13 0.12", "O 89 (In2Ga) 3.84 -0.05 0.29", "In 14 (6 O) 3.97 -0.04 -0.13", "O 88 (In2GaZn) 4.00 0.36 0.12"]}, "initial-state_shifts_in_r²SCAN_of_the_cell's_97_O_other_than_a_hydroxyl's": {"mean_change_from_the_perfect_film_of_the_12_within_4_Å_eV": 0.04, "greatest_eV": {"here": 0.94, "at_the_same_sites_in_the_perfect_film": 0.88}, "number_over_+0.8_eV": {"here": 1, "at_the_same_sites_in_the_perfect_film": 1}}, "rough_addition_to_the_shifts_beside_the_defect_if_it_were_alone,_with_no_background_or_free_carriers,_as_a_point_charge_in_the_film's_calculated_static_permittivity_eV": 0.19, "mean_seconds_for_one_hole_on_16_vCPUs,_with_the_last_two_starting_from_r²SCAN's_orbitals": {"the start in PBEsol": 232, "r²SCAN": 432, "LAK": 558, "HSE06": 2400}, "run_times": ["r²SCAN ground state, with core levels and field gradients, in VASP, 2 runs (168 to 169 atoms): 621 to 664 s each on 16 vCPUs (AMD EPYC).", "single points with a core hole in r²SCAN, then LAK, then HSE06, in VASP, 2 runs (169 atoms): 3,524 to 3,723 s each on 16 vCPUs (AMD EPYC, Intel Xeon).", "LAK ground state, with core levels and field gradients, in VASP (169 atoms): 842 s on 16 vCPUs (AMD EPYC).", "HSE06 ground state, with core levels and field gradients, in VASP (169 atoms): 3,283 s on 16 vCPUs (AMD EPYC)."]}